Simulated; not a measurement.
{"formula": "BaFe2Nb2(PO4)6", "space_group": "P2_1/c", "property": "effective masses", "method": {"name": "r²SCAN+U without spin–orbit coupling or phonons, as the bare bands' conductivity masses, averaged over each edge's carriers at 300 K", "program": "The DFT code and BoltzTraP2 26.3.1"}, "notes": ["A carrier's mass is the harmonic mean over directions.", "The distance to the next band is the least at one k-point, among the states within 0.1 eV of the edge.", "The moments are held in their order, which a real crystal may have lost at 300 K. Another order, even of nearly the same energy, can halve or double a heavy mass.", "Values are capped at 50 mₑ. A heavier mass is only rough, and the interpolation's noise can make it far too light.", "These masses can depend strongly on the U, and with the same U two codes differed by a quarter in one of our tests. Real carriers in such a crystal may hop as small polarons, which are left out.", "Coordinates of k are in the reciprocal axes of the conventional cell.", "The remaining notes are on the crystal's structure and ground state.", "In our tests on oxides, the gap in r²SCAN with a U missed measured ones by 0.5 eV on average, and was about as often too wide as too narrow.", "r²SCAN+U can choose the wrong magnetic order, or give one to a crystal that really has none."], "caution": "Some of these results are doubtful; see the notes after them.", "values": {"electron_mass_mₑ": "over 50", "electron_masses_by_direction_mₑ": {"at 18° from a": "over 50", "at 18° from the normal to the ab plane": "over 50", "along b": "over 50"}, "electron_density_of_states_mass_mₑ": 21, "effective_density_of_conduction_states_at_300_K_per_cm3": 2.5e+21, "conduction_bottom_at": "zone-boundary point k = (0.5, 0.5, −0.5)", "distance_to_the_next_conduction_band_of_its_spin_eV": 0.01, "hole_mass_mₑ": 7.8, "hole_masses_by_direction_mₑ": {"along b": 3.2, "at 2° from c": 14, "at 2° from the normal to the bc plane": "over 50"}, "hole_density_of_states_mass_mₑ": 6.7, "effective_density_of_valence_states_at_300_K_per_cm3": 4.3e+20, "valence_top_at": "Γ", "distance_to_the_next_valence_band_of_its_spin_eV": 0.01}, "structure": {"cell": {"a": 12.521, "b": 8.512, "c": 9.21, "beta": 95.4}, "sites": [["Ba", "2a", 0, 0, 0], ["Fe", "4e", 0.1483, 0.0009, 0.6908], ["Nb", "4e", 0.3521, 0.5009, 0.7861], ["P", "4e", 0.1063, 0.1465, 0.3551], ["P", "4e", 0.2426, 0.7172, 0.4952], ["P", "4e", 0.3895, 0.1387, 0.634], ["O", "4e", 0.0058, 0.0647, 0.286], ["O", "4e", 0.1072, 0.18, 0.8159], ["O", "4e", 0.1169, 0.1358, 0.5204], ["O", "4e", 0.1608, 0.6935, 0.0752], ["O", "4e", 0.1833, 0.6033, 0.3908], ["O", "4e", 0.2016, 0.0651, 0.2855], ["O", "4e", 0.3031, 0.0471, 0.698], ["O", "4e", 0.317, 0.6239, 0.611], ["O", "4e", 0.3173, 0.6756, 0.9159], ["O", "4e", 0.3846, 0.128, 0.4671], ["O", "4e", 0.3857, 0.1848, 0.1733], ["O", "4e", 0.5, 0.0756, 0.6976]], "relaxed_in": "r²SCAN+U (U = 2.5 eV on Fe)", "starting_structure": "a calculated one from the Materials Project"}, "ground_state": {"method": "r²SCAN+U", "program": "dft", "energy_above_hull_meV_per_atom": 0, "magnetic_order": "antiferromagnetic"}, "notes_on_the_results": {"notes": ["Electrons, whose edge lies at the zone-boundary point k = (0.5, 0.5, −0.5): 92 mₑ at 18° from a, 150 at 18° from the normal to the ab plane and 420 along b, with a harmonic mean of 150. Their density-of-states mass, with all bands and valleys, is 21.2 mₑ. At the edge's own wavevector, the next band of its spin lies 0.03 eV higher. Among the states within 0.1 eV of the edge, that vertical distance falls to about 0.01 eV.", "Holes, whose edge lies at Γ: 3.20 mₑ along b, 14.4 at 2° from c and 270 at 2° from the normal to the bc plane, with a harmonic mean of 7.78. Their density-of-states mass, with all bands and valleys, is 6.69 mₑ. At the edge's own wavevector, the next band of its spin lies 0.20 eV lower. Among the states within 0.1 eV of the edge, that vertical distance falls to about 0.01 eV.", "HSE06 puts the conduction bottom at zone-boundary point k = (0, 0, 0.5), so the electrons' masses may differ from these."], "on_the_method": {"known_error": "We have no test on magnets or on bands as narrow as its electrons' and holes', whose masses depend strongly on the functional and the U, and whose real carriers often hop as small polarons."}}, "run_times": {"this_property": ["r²SCAN+U single point with band energies, 10 runs (70 atoms, 48 k-points, spin-polarised): from 71 s (bands at 1 k-point) to 6.7 min (bands at 160 k-points) on 16 vCPUs (AMD EPYC), summing to 46 min.", "BoltzTraP2, band interpolation and Boltzmann transport (70 atoms, 38 bands, 512 irreducible k-points): 9 s on 4 vCPUs (AMD EPYC).", "Together these used 12 vCPU-hours."]}}